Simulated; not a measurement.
{"formula": "Ba6Pd2AgAu", "space_group": "R3", "property": "plasma frequency and Fermi velocity", "method": {"name": "r²SCAN", "program": "The DFT code and BoltzTraP2 26.3.1", "known_error": "In our tests on 28 metals, its plasma frequencies missed the measured ones by 13% in the median and were mostly too high, most of all in the magnets Fe and FeSn, at 1.7 and 2.6 times the measured."}, "notes": ["BoltzTraP2 interpolated the bands from 1948 irreducible k-points. The sums over the Fermi surface are at 300 K, without spin–orbit coupling. The plasma frequency is Drude's, unscreened. All electrons are taken to have one mean free path λ, which isn't calculated. Correlations that make electrons heavier are left out."], "structure": {"cell": {"a": 8.089, "c": 22.651}, "sites": [["Ba", "9b", 0.0028, 0.3525, 0], ["Ba", "9b", 0.0059, 0.642, 0.5016], ["Pd", "3a", 0, 0, 0.2496], ["Pd", "3a", 0, 0, 0.7473], ["Ag", "3a", 0, 0, 0.4279], ["Au", "3a", 0, 0, 0.9262]], "relaxed_in": "r²SCAN", "starting_structure": "a calculated one from the Alexandria database"}, "values": {"plasma_frequency_eV": 1.63, "rms_fermi_velocity_1e5_m_per_s": 2.99, "resistivity_times_mean_free_path_1e-16_ohm_m2": 59.5, "lowest_plasma_frequency_eV": 1.56, "highest_plasma_frequency_eV": 1.76, "resistivity_times_mean_free_path_along_best_axis_1e-16_ohm_m2": 53.5, "resistivity_times_mean_free_path_along_worst_axis_1e-16_ohm_m2": 63.1}, "ground_state": {"method": "r²SCAN", "program": "dft", "energy_above_hull_meV_per_atom": 48, "magnetic_order": "none"}, "notes_on_the_results": {"notes": ["The plasma frequency is 1.56 eV in the ab plane and 1.76 along c, with a root mean square of 1.63. On their own k-mesh, these sums have 0.49 states per eV and atom at the Fermi level.", "The resistivity times λ is 63.1 × 10⁻¹⁶ Ω m² in the ab plane and 53.5 along c, with a harmonic mean of 59.5."]}, "run_times": {"this_property": ["r²SCAN single point with band energies, 10 runs (10 atoms, 100 k-points): from 11 s (bands at 36 k-points) to 1.9 min (bands at 974 k-points) on 16 vCPUs (AMD EPYC), summing to 8.2 min.", "BoltzTraP2, band interpolation and Boltzmann transport, 5 runs (10 atoms, 6 bands): from 3 s (36 irreducible k-points) to 22 s (1,948 irreducible k-points) on 4 vCPUs (AMD EPYC), summing to 34 s.", "Together these used 2.2 vCPU-hours."]}}